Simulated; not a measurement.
{"formula": "YbCrTeO6", "space_group": "P-31c", "property": "a calculation that gave no result", "of": {"calculation": "the electrons' response", "settings": {"functional": "hse06"}}, "method": {"name": "the electrons' response in HSE06, for the crystal as relaxed in r²SCAN+U (U = 1 eV on Cr)", "program": "dft"}, "notes": ["The remaining notes are on the crystal's structure and ground state.", "r²SCAN binds trivalent Yb too weakly, by about 0.6 eV for each Yb atom beyond its usual error, and divalent YbCl₂ by 0.4, in our tests against measurement. It also puts Yb's filled 4f levels too high, which narrows the gap of a compound of divalent Yb or closes it.", "Beside the open 4f shell of trivalent Ce, Eu or Yb, the gap in r²SCAN+U usually opens at the 4f levels, and was 4 to 8 times too narrow in our tests on five oxides.", "r²SCAN+U can choose the wrong magnetic order, or give one to a crystal that really has none."], "caution": "The crystal's structure or ground state is in some doubt; see the notes after the results.", "structure": {"cell": {"a": 5.104, "c": 9.589}, "sites": [["Yb", "2b", 0, 0, 0], ["Cr", "2c", "1/3", "2/3", 0.25], ["Te", "2d", "2/3", "1/3", 0.25], ["O", "12i", -0.0079, 0.3554, 0.139]], "relaxed_in": "r²SCAN+U (U = 1 eV on Cr)", "starting_structure": "a calculated one from the Open Quantum Materials Database"}, "ground_state": {"method": "r²SCAN+U", "program": "dft", "energy_above_hull_meV_per_atom": 0, "magnetic_order": "antiferromagnetic", "kind_of_order_is_decided_in_this_method": false}, "notes_on_the_results": {"notes": ["The hybrid's run starts from a semilocal one with whole bands filled, and that did not reach self-consistency, as can happen where it has no gap.", "The remaining notes are on the crystal's structure and ground state.", "The magnetic order is undecided, since the states that were compared may fill their orbitals differently.", "The ground state's band edges weren't searched for again with spin–orbit coupling, so its gap with that may be too wide."]}, "run_times": {"this_calculation": ["HSE06 single point (36 atoms, 24 k-points, spin-polarised): 93 min on 16 vCPUs (AMD EPYC).", "HSE06 DFPT permittivity and Born charges with their ground state, with its SCF unconverged, 2 runs (36 atoms, 24 k-points, spin-polarised): 2.4 to 4.1 min each on 32 vCPUs (AMD EPYC).", "Together these used 28 vCPU-hours."]}}